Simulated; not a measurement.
{"formula": "CsBe2(BO3)F2", "space_group": "R32", "property": "refractive index and optical absorption", "method": {"name": "r²SCAN by independent particles, moved to HSE06's gap, without excitons, local fields, phonons or spin–orbit coupling", "program": "dft", "known_error": "In our tests on 54 crystals with direct gaps over 1.2 eV, it missed the refractive index measured below the gap by 3% on average, while Abbe numbers were about a quarter too high, and absorption near the edge was often only half the measured."}, "notes": ["The onsets share the error of HSE06's gap. In our tests on 19 crystals other than halides to which it gave over 6 eV, HSE06 missed the measured gap, mostly an edge of absorption, by 0.65 eV on average, and was usually too narrow.", "The remaining notes are on the crystal's structure and ground state.", "The gap in r²SCAN is typically 20 to 30% too narrow, by our tests."], "values": {"refractive_index_at_long_wavelengths": 1.5, "electronic_permittivity": 2.24, "refractive_index_at_589_nm": 1.51, "refractive_index_at_589_nm_by_polarisation": {"across c": 1.52, "along c": 1.48}, "birefringence_at_long_wavelengths": 0.038, "birefringence_at_589_nm": 0.039, "abbe_number": 92, "onset_of_direct_absorption_at_1_per_μm_eV": 8.55, "onset_above_band_gap_eV": 0.73, "onset_of_direct_absorption_at_10_per_μm_eV": 9.19, "direct_absorption_at_589_nm_per_μm": 0, "efficiency_of_an_ideal_solar_cell_0.5_μm_thick_by_direct_absorption_percent": 0.0}, "measured": ["The measured optical gap is 8.23 eV, at an unstated temperature, taken here to be of the form with space group R32 (quoted by Kang and Lin, Light: Science & Applications, 2022).", "The measured birefringence is 0.064, for light of 400 nm (quoted by Kang and Lin, Light: Science & Applications, 2022).", "A measured optical gap includes the effect of vibrations, which usually narrow it, by as much as 1 eV in the widest gaps. The exciton's binding lowers it too, and only some calculations include that. It can lie above a calculated one where the gap is indirect or forbidden, or where it is read from a Tauc plot, which depends on the kind of transition that is assumed.", "Measured: size of the birefringence 0.0614 (single crystal, at 546 nm).", "Measured: size of the birefringence 0.064 (at 400 nm)."], "structure": {"cell": {"a": 4.459, "c": 21.36}, "sites": [["Cs", "3a", 0, 0, 0], ["Be", "6c", 0, 0, 0.1925], ["B", "3b", 0, 0, 0.5], ["O", "9e", 0.3079, 0, 0.5], ["F", "6c", 0, 0, 0.2642]], "relaxed_in": "r²SCAN", "starting_structure": "a measured one from the Crystallography Open Database"}, "ground_state": {"method": "r²SCAN", "program": "dft", "energy_above_hull_meV_per_atom": 0, "magnetic_order": "none"}, "notes_on_the_results": {"notes": ["Every transition is moved up by 1.15 eV, which makes the least direct gap 7.84 eV, as in HSE06. That is also its band gap, to within 0.02 eV.", "The transition across r²SCAN's least direct gap, at Γ, is weak: its Kane energy 2|p|²/m is 0.13 eV, as a mean over polarisations (0.20 across c and 0.00 along c). That is summed over the 2 transitions within about 0.03 eV of the lowest. The first transition at that point whose mean Kane energy is 1 eV or more lies 0.69 eV higher.", "Direct absorption that is under 1 per μm, but can still matter in a thick piece, begins at the least direct gap of 7.84 eV.", "Some polarisation reaches 1 per μm at 8.54 eV, and at 8.98 eV all of them do, a spread of 0.45 eV. By axis, it is first reached at 8.54 eV across c and 8.98 eV along c.", "Up to 15 eV, the mean ε₂, smoothed, has peaks of 1.9 at 11.2 eV and 3.0 at 13.9 eV."]}, "run_times": {"this_property": ["HSE06 single point with band energies (9 atoms, 49 k-points, bands at 4 k-points): 14 s on 16 vCPUs (AMD EPYC).", "r²SCAN single point with independent-particle optics, 2 runs (9 atoms, 196 k-points): 11 s (1 k-point for the optics, 21 empty bands) and 3.4 min (31 empty bands) on 4 vCPUs (AMD EPYC).", "Together these used 18 vCPU-minutes."]}}